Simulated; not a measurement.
{"formula": "SrSn2", "space_group": "P-3m1", "property": "relaxed structure and formation energy", "method": {"name": "r²SCAN", "program": "dft", "known_error": "On alloys and other crystals with few anions or none in our tests, it missed measured formation enthalpies by 0.05 eV per atom and volumes by 1.5% on average. Its competing phases and elements may have used any of our builds. Put on one zero, their energies agreed within 0.13 meV per atom in nine of ten, but about one magnetic run in fifty ended in another state."}, "notes": ["A learned potential took the relaxation's first steps, and DFT finished it. No distortion of lower symmetry was looked for, except any that an order of spins or orbitals brings, so the crystal may be unstable against one.", "The values with spin–orbit coupling rest on a further run, with no atom moved. All the others leave it out.", "The hull is built from a list of measured and predicted phases of these elements, in the same method. Most of those were relaxed by a learned potential and then loosely by DFT, which in a few left the potential's cell as it was.", "The states at the Fermi level are averaged over about 0.1 eV.", "The formation energy is relative to fcc Sr (ferromagnetic in r²SCAN, unlike the real metal; the moments lower that metal by about 8 meV per Sr atom) and grey Sn."], "values": {"formation_energy_eV_per_atom": -0.592, "energy_above_hull_meV_per_atom": 12, "cohesive_energy_eV_per_atom": 3.36, "band_gap_eV": 0.0, "states_at_fermi_level_per_eV_per_atom": 0.09, "unenhanced_sommerfeld_coefficient_mJ_per_K2_per_mol_of_atoms": 0.2, "density_g_per_cm3": 5.43, "volume_Å3_per_atom": 33.11, "magnetic_order": "none", "formation_energy_with_spin_orbit_eV_per_atom": -0.593, "band_gap_with_spin_orbit_eV": 0.0, "states_at_fermi_level_with_spin_orbit_per_eV_per_atom": 0.08, "dimensions_of_bonding": 3, "is_polar": false, "nearest_neighbours_Å": {"Sn–Sn": 2.92, "Sr–Sn": 3.39}, "neighbours": {"Sr": "6 Sn at 3.39 Å [octahedron, angles 85 to 95°]", "Sn": "3 Sn at 2.92 Å and 3 Sr at 3.39 Å"}, "lowest_mixture_of_other_formulas": [{"formula": "Sr3Sn5", "space_group": "Cmcm", "share_of_atoms": 0.889, "formation_energy_eV_per_atom": -0.629, "structure_is_from": "the Materials Project"}, {"formula": "Sn", "share_of_atoms": 0.111}], "energy_above_that_mixture_meV_per_atom": -33}, "structure": {"cell": {"a": 4.583, "c": 5.461}, "sites": [["Sr", "1a", 0, 0, 0], ["Sn", "2d", "1/3", "2/3", 0.3873]], "relaxed_in": "r²SCAN", "before_relaxation": {"source": "a calculated one, made by putting other elements into a structure from the Materials Project or the Crystallography Open Database and relaxing it with the learned potential PET-OMat", "space_group": "P-3m1", "cell": {"a": 4.735, "c": 5.227}, "sites": [["Sr", "1a", 0, 0, 0], ["Sn", "2d", "1/3", "2/3", 0.3908]]}}, "notes_on_the_results": {"notes": ["The crystal lies 12 meV per atom above another structure of this formula, one built by analogy with a form of CaGe₂, in space group P6_3mc. That structure has a formation energy of −0.604 eV per atom and 33.9 Å³ per atom, and is listed with 6 atoms in its primitive cell. On its own mesh of k-points, that structure's gap is zero in r²SCAN.", "The relaxed crystal is itself among the listed phases, one built by analogy with a form of BaSn₂.", "No moments survive from a start with parallel spins.", "It has no gap, as the valence and conduction bands overlap, by at least 0.30 eV.", "With spin–orbit coupling it has no gap, as the valence and conduction bands overlap by at least 0.23 eV. Without it there is none, as they overlap by at least 0.30 eV. The two overlaps come from different k-points, so a change in them needn't all be the coupling's."]}, "run_times": {"relaxation_and_ground_state": ["r²SCAN single point, 4 runs (3 atoms): from 3 s (144 k-points, light settings) to 6 s (144 k-points, spin-polarised, light settings) on 4 vCPUs (Intel Xeon 6975P-C), summing to 20 s.", "r²SCAN relaxation (3 atoms, 243 k-points, 6 steps): 6 s on 4 vCPUs (Intel Xeon 6975P-C).", "r²SCAN single point with band energies, 4 runs (3 atoms, 288 k-points): from 4 s (bands at 72 k-points) to 11 s (bands at 906 k-points) on 4 vCPUs, summing to 27 s.", "r²SCAN single point with density of states (3 atoms, 1,859 k-points): 20 s on 4 vCPUs (Intel Xeon 6975P-C).", "r²SCAN+SOC single point with density of states (3 atoms, 1,859 k-points): 39 s on 4 vCPUs (Intel Xeon 6975P-C).", "r²SCAN+SOC single point with band energies (3 atoms, 1,859 k-points, bands at 10 k-points): 33 s on 4 vCPUs (AMD EPYC 9R45).", "Together these used 9.7 vCPU-minutes."]}}